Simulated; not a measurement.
{"step": "MoCp2Cl2* + Si(CH3)3* → MoCp2Cl* + SiCl(CH3)3*", "abbreviations": {"Cp": "cyclopentadienyl, C5H5"}, "face": "Mo(110)", "about": "Part of a network of reactions for the thermal atomic layer deposition of Mo on itself. The slab was cut from the crystal at rev-vdW-DF2's lattice (a = 3.149 Å), and is 6.7 Å thick, with its lowest 50% of atoms held. In rev-vdW-DF2's tests of this slab with Cl, CO and an adatom, a finer k-mesh than the energies' moved an energy of adsorption by up to 0.03 eV (1.5%), a wider cell (where the site was the same) by 0.02 eV (0.8%), and more held layers by 0.02 eV (0.9%), where the percentages are of those energies' mean size. ", "method": "Plane-wave PAW DFT in our DFT code. rev-vdW-DF2 made the structures and vibrations, from starts that learned potentials proposed, and r²SCAN+rVV10, optB88-vdW and RPBE are single points on those structures. optB88-vdW is close kin to rev-vdW-DF2, so their agreement shows little, and RPBE has no dispersion, so it binds large fragments too weakly. A star marks what is adsorbed. Each fragment is alone in its cell on a clean face, where a film that grows is crowded and rough. Energies are electronic, with no zero-point energy unless they say so. The slab is Mo100, with its lowest 50 atoms held, in a cell of 1.75 nm² by 27.5 Å, with a dipole correction. Its k-mesh is 2×2 shifted for structures and 3×3 for energies, which are extrapolated from a Gaussian smearing of 0.2 eV. Each energy had a search for lower electronic states. rev-vdW-DF2's also tested for a magnet, and the other methods have spin only where it found one. Wavenumbers are with the slab held still, so by the reduced mass the stretch of a bond to one of its atoms is too low, by up to about half where that atom is much the lighter. Reactants and products are each at their lowest found, and apart, from runs that aren't among those timed here. For a metal complex that any cycle doses, a whole silane, H2, O2, O3 and N2O, that is only among the forms in which it lands from the gas. Atoms count as bonded within 1.22 times the sum of their covalent radii plus 0.1 Å, and hollows of different stacking aren't told apart.", "search": "The learned potential PET-MAD began 36 scans and 80 guesses with the bonds half made, and refined the lowest, which it also tried at 24 other places. Another learned potential climbed from 32 copies of the lowest tops. A second search began from a low pose of MoCp2Cl2* that DFT had relaxed. DFT tried 5 of the lowest paths, and a lower one may exist. Moves between sites and conformers are taken to be faster than the step. One calculator jumped between all these structures, which is the likely cause of any warning on its trajectory's energy.", "known_errors": ["Against 15 barriers of small molecules on Ru, Rh, Ir and NiAl, derived from measurements (three are those of functionals that match molecular beams, one of them RPBE), the mean absolute error was 0.41 eV (46% of the mean size) in rev-vdW-DF2, 0.50 (55%) in r²SCAN+rVV10, 0.35 (39%) in optB88-vdW and 0.16 (18%) in RPBE. On average rev-vdW-DF2 put the 7 from the gas 0.56 eV (77%) too low, the 5 splittings on the surface 0.29 eV (31%) too low and the 3 recombinations 0.28 eV (22%) too high. In rev-vdW-DF2, 29 differences between them of over 0.2 eV (0.87 on average) were 58% off, and 86% had the right sign. So rev-vdW-DF2 missed our pass mark (0.2 eV and 25%, with differences under 50% off and 85% right in sign). RPBE met it. Trends between faces are barely tested. No measured case had a halogen, a precursor or a large ligand, or was on Mo or a silicide.", "In all 26 whole reactions that were checked against tabulated enthalpies (of metal halides, carbonyls and RuO₄), all four methods put the way from the gaseous precursor to the film too far uphill, by a mean 1.6 to 1.9 eV a molecule (47% to 57% of the mean size). Their spread doesn't show this error, and how it's shared among the steps is unknown.", "A random 162 steps were searched again on PET-MAD alone, about three times as hard and from another seed. In rev-vdW-DF2 its top was over 0.1 eV lower (about 14% of a typical barrier) in 24, and that much higher in 11. Only 10 of the lower ones were converged saddles that lead to the products, and those were at most 0.5 eV lower.", "As a test of the program alone, VASP made r²SCAN+rVV10 single points on the same structures for 1099 steps of smaller fragments without spin. Its barriers differed from our DFT code's by a mean 0.004 eV (0.6% of their mean size), and by at most 0.03."], "outcome": "The top is a saddle that was converged on DFT's forces, with a negative curvature along its mode. DFT relaxations from its two sides gave the structures before and after it. Those could stop at 0.05 eV/Å, so either may be a shelf and no true minimum.", "reaction_energy_eV": {"rev-vdW-DF2": -1.66, "r²SCAN+rVV10": -1.65, "optB88-vdW": -1.65, "RPBE": -1.52, "range": "0.14 eV, 9% of their mean size (0.01 eV without RPBE)", "signs": "agree"}, "in_rev-vdW-DF2": {"apart": {"MoCp2Cl2*": "Mo to 1 Mo; C to 2 Mo (×2); C to 1 Mo (×3); H to 1 Mo; Cl to 2 Mo; Cl to 1 Mo", "Si(CH3)3*": "C to 1 Mo (×2); H to 1 Mo (×2); Si to 3 Mo", "MoCp2Cl*": "Mo to 4 Mo; C to 2 Mo (×6); C to 1 Mo (×4); Cl to 3 Mo", "SiCl(CH3)3*": "Cl to 1 Mo"}, "along_the_path": {"before": {"eV_against_the_top_on_the_structures_mesh": -1.3, "parting_Mo1–Cl23_Å": 2.45, "forming_Cl23–Si28_Å": 4.65, "bonded": "C to 1 Mo (×5); C to 2 Mo; C to 3 Mo; H to 1 Mo (×2); Si to 3 Mo"}, "top": {"eV_against_the_top_on_the_structures_mesh": 0.0, "parting_Mo1–Cl23_Å": 4.59, "forming_Cl23–Si28_Å": 3.46, "bonded": "C to 1 Mo (×6); C to 3 Mo; Si to 3 Mo; H to 1 Mo"}, "after": {"eV_against_the_top_on_the_structures_mesh": -0.75, "parting_Mo1–Cl23_Å": 5.46, "forming_Cl23–Si28_Å": 2.1, "bonded": "C to 1 Mo (×4); C to 3 Mo"}}, "at_the_top": {"bonds_to_the_slab_Å": {"C12–Mo(s)": [2.26], "C14–Mo(s)": [2.47], "C16–Mo(s)": [2.4], "C18–Mo(s)": [2.44], "C20–Mo(s)": [2.48, 2.56, 2.62], "C24–Mo(s)": [2.65], "Si28–Mo(s)": [2.64, 2.7, 2.7], "C29–Mo(s)": [2.6], "H31–Mo(s)": [2.08]}, "own_bonds_Å": {"Mo1–C2": 2.3, "Mo1–C4": 2.3, "C2–C4": 1.44, "Mo1–C6": 2.31, "C4–C6": 1.42, "Mo1–C8": 2.32, "C6–C8": 1.43, "Mo1–C10": 2.32, "C2–C10": 1.43, "C8–C10": 1.42, "Mo1–C12": 2.29, "Mo1–C14": 2.48, "C12–C14": 1.47, "Mo1–C16": 2.18, "C14–C16": 1.49, "Mo1–C18": 2.19, "C16–C18": 1.48, "Mo1–C20": 2.5, "C12–C20": 1.5, "C18–C20": 1.51, "Mo1–Cl22": 2.38, "C24–Si28": 1.89, "Si28–C29": 1.9, "C29–H31": 1.15, "Si28–C33": 1.9}, "bader_charge_e": -1.34, "bader_charges_e": {"Mo1": 1.36, "C2": -0.13, "C4": -0.13, "C6": -0.1, "C8": -0.1, "C10": -0.11, "C12": -0.33, "C14": -0.27, "C16": -0.32, "C18": -0.33, "C20": -0.34, "Cl22": -0.55, "Cl23": -0.73, "C24": -0.82, "Si28": 1.88, "C29": -0.78, "C33": -0.75}, "work_function_eV": {"clean": 4.84, "with_it": 5.08}, "d_band_centre_of_the_bonded_atoms_when_clean_eV": -0.2, "largest_move_of_a_slab_atom_Å": 0.12, "wavenumbers_cm-1": "41i 29 34 43 48 63 72 86 93 95 111 119 133 134 156 168 183 188 203 208 213 228 236 277 281 283 302 321 328 343 355 369 413 470 526 576 577 580 635 665 666 671 697 697 710 717 727 740 766 778 781 801 809 816 828 832 854 869 880 898 913 938 943 975 978 988 1005 1036 1052 1113 1139 1181 1203 1236 1237 1253 1261 1269 1276 1279 1296 1300 1354 1361 1378 1390 1398 1400 1418 2392 2576 2598 2831 2853 2932 2965 3008 3011 3020 3031 3050 3073 3119 3126 3139 3149 3152 3167"}}, "notes": ["MoCp2Cl2* is taken as it lands from the gas, with no full bond from its Mo to the slab. A form with one may be much lower, and may be the one in which it lands on another face.", "SiCl(CH3)3* is taken as it lands from the gas, with no full bond from its Si to the slab. A form with one may be much lower, and may be the one in which it lands on another face.", "Whatever has over nine atoms other than H is in a wider cell than the rest. Each energy is taken against its own cell's clean slab."], "doubts": ["Some of these results are doubtful; see the notes after them."], "notes_on_the_results": {"doubts": ["MoCp2Cl* has a ring that lies on the slab, and holds its Mo by only one carbon, so it's well on the way to splitting."]}, "run_times": ["a search for a fragment's poses with the learned potential PET-MAD (123 atoms): 696 s on 16 vCPUs (AMD EPYC).", "a search for a step's saddles with the learned potential PET-MAD, 2 runs (136 atoms): 4,701 to 6,682 s each on 16 vCPUs (AMD EPYC).", "rev-vdW-DF2 search for a saddle and its ends in our DFT code, with the learned potential PET-MAD choosing the steps, 3 runs (136 atoms): 6,640 to 37,133 s each on 16 vCPUs (Intel Xeon).", "rev-vdW-DF2 relaxation of a slab in our DFT code (100 atoms): 112 s on 16 vCPUs (AMD EPYC).", "rev-vdW-DF2 single point on a slab in our DFT code, with a search for lower electronic states, 2 runs (100 atoms): 46 to 698 s each on 16 vCPUs (AMD EPYC).", "r²SCAN+rVV10 single point on a slab in our DFT code, with a search for lower electronic states, 2 runs (100 to 136 atoms): 342 to 434 s each on 16 vCPUs (AMD EPYC).", "optB88-vdW single point on a slab in our DFT code, with a search for lower electronic states, 2 runs (100 to 136 atoms): 82 to 149 s each on 16 vCPUs (AMD EPYC).", "RPBE single point on a slab in our DFT code, with a search for lower electronic states, 2 runs (100 to 136 atoms): 78 to 144 s each on 16 vCPUs (AMD EPYC, Intel Xeon).", "searches for saddles and their ends with a learned potential, and not DFT (136 atoms): 38 s on one shared H100.", "a run of our DFT code that needed more memory (136 atoms): 224 s on 16 vCPUs (AMD EPYC).", "rev-vdW-DF2 single point on a slab in our DFT code, with a search for lower electronic states (136 atoms): 302 s on 32 vCPUs (AMD EPYC).", "rev-vdW-DF2 force constants of an adsorbate by finite differences in our DFT code, 6 runs (136 atoms): 1,844 to 3,374 s each on 16 vCPUs (AMD EPYC, Intel Xeon)."]}